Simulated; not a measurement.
{"formula": "Li2NpSnSe4", "space_group": "P2/m", "property": "refractive index and optical absorption", "method": {"name": "r²SCAN by independent particles, moved to HSE06's gap, without excitons, local fields, phonons or spin–orbit coupling", "program": "dft", "known_error": "We have no test on magnets, and in our tests on 54 other crystals with direct gaps over 1.2 eV, it missed the refractive index measured below the gap by 3% on average."}, "notes": ["Spin–orbit coupling, which is left out, splits a partly filled f shell, and may change the gap and this spectrum markedly.", "The onsets share the error of HSE06's gap. We have no test on such magnets, and in our tests on four magnetic dioxides of actinides HSE06 missed the measured gap by 0.3 eV on average.", "The remaining notes are on the crystal's structure and ground state.", "A partly filled 5f shell has several states in r²SCAN, and a calculation can end in one that is up to 0.1 eV per atom above the lowest, with another gap and another ranking of the magnetic orders.", "The ground state's moments on neptunium are the spins alone, without the orbital moments that spin–orbit coupling brings. The real moments on neptunium, and their order, may be quite different, or they may vanish.", "r²SCAN puts the filled 5f levels of neptunium too high and the empty ones too low, so the real gap may be much wider than r²SCAN's.", "r²SCAN can choose the wrong magnetic order, or give one to a crystal that really has none."], "caution": "Some of these results are doubtful; see the notes after them.", "structure": {"cell": {"a": 6.828, "b": 4.127, "c": 7.324, "beta": 110.44}, "sites": [["Li", "1a", 0, 0, 0], ["Li", "1f", 0, 0.5, 0.5], ["Np", "1e", 0.5, 0.5, 0], ["Sn", "1g", 0.5, 0, 0.5], ["Se", "2m", 0.2477, 0, 0.7551], ["Se", "2n", 0.2492, 0.5, 0.2306]], "relaxed_in": "r²SCAN", "starting_structure": "a calculated one from the Alexandria database"}, "values": {"refractive_index_at_long_wavelengths": 3.23, "electronic_permittivity": 10.4, "refractive_index_at_589_nm": 2.97, "refractive_index_at_589_nm_by_polarisation": {"along b": 2.91, "nearly perpendicular to the bc plane": 2.96, "at 5° from c": 3.03}, "birefringence_at_long_wavelengths": 0.69, "birefringence_at_589_nm": 0.123, "abbe_number": null, "onset_of_direct_absorption_at_1_per_μm_eV": 0.65, "onset_above_band_gap_eV": 0.07, "onset_of_direct_absorption_at_10_per_μm_eV": 0.93, "direct_absorption_at_589_nm_per_μm": 5.9, "efficiency_of_an_ideal_solar_cell_0.5_μm_thick_by_direct_absorption_percent": 17.4}, "ground_state": {"method": "r²SCAN", "program": "dft", "energy_above_hull_meV_per_atom": 47, "magnetic_order": "antiferromagnetic"}, "notes_on_the_results": {"notes": ["Every transition is moved up by 0.36 eV, which makes the least direct gap 0.64 eV, as in HSE06. The band gap in HSE06 is 0.58 eV, and without phonons nothing is absorbed between the two.", "The transition across r²SCAN's least direct gap is weak: its Kane energy 2|p|²/m is 0.03 eV, as a mean over polarisations. The first transition at that point whose mean Kane energy is 1 eV or more lies 2.76 eV higher.", "Some polarisation reaches 1 per μm at 0.64 eV, and at 0.79 eV all of them do, a spread of 0.14 eV. The first polarisation lies nearly perpendicular to the ab plane and the last along a, 85° apart.", "Up to 8 eV, the mean ε₂, smoothed by 0.1 eV, has peaks of 6.0 at 1.0 eV, 2.1 at 2.0 eV, 12 at 3.7 eV and 11 at 4.9 eV.", "Light of 589 nm lies above the direct gap, so the index there is the real part of a complex one, which we haven't tested and which can change fast with the wavelength. The mean index rises by 0.1732 from 656 to 486 nm, for an Abbe number of 11.4, which doesn't count, since the crystal absorbs at or near those wavelengths.", "Sunlight (AM1.5G) offers 63.3 mA/cm² above the band gap of 0.58 eV, of which a film 500 nm thick on a mirror, with no reflection at its front, absorbs 60.5 by direct transitions. With only the radiative loss of a perfect absorber with that gap, a film's efficiency would be 17.4%. That is as uncertain as the absorption near the edge.", "The shift exceeds the gap that it corrects, so the strength of the absorption near the edge is uncertain. Where that absorption is strong, the index is uncertain too, even at long wavelengths. In a magnet one shift for all transitions is crude, and those within an ion's own shell, which colour many such crystals, are missing. With Np, spin–orbit coupling could lower the edge by anything from almost nothing to about 1.2 eV, and no value from this spectrum is corrected for that. If p, d or f levels of Np form a band edge, spin–orbit coupling mixes them, which can brighten a weak or forbidden transition, though not one that parity forbids, and can shrink the spread between polarisations. r²SCAN misplaces the f levels of Np, so the transitions from or to them are unreliable."]}, "run_times": {"this_property": ["HSE06 single point with band energies, 3 runs (16 atoms, 18 k-points, spin-polarised): from 11 min (bands at 5 k-points) to 42 min (bands at 10 k-points) on 16 vCPUs (Intel Xeon), summing to 65 min.", "PBEsol+U single point, 2 runs (16 atoms, 8 k-points, spin-polarised): 16 s to 2.4 min each on 4 vCPUs (Intel Xeon).", "PBEsol+U search for the lowest filling of the orbitals (16 atoms, 8 k-points, spin-polarised, light settings): 2.2 min on 4 vCPUs (Intel Xeon).", "r²SCAN single point with independent-particle optics, 2 runs (16 atoms, 96 k-points, spin-polarised): 6.3 min (1 k-point for the optics, 45 empty bands) and 26 min (96 empty bands, k·p interpolation between the k-points) on 16 vCPUs (Intel Xeon).", "Together these used 26 vCPU-hours."]}}